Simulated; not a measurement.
{"formula": "NaInPaCl6", "space_group": "P-31c", "property": "refractive index and optical absorption", "method": {"name": "r²SCAN+rVV10 by independent particles, moved to HSE06's gap, without excitons, local fields, phonons or spin–orbit coupling", "program": "dft", "known_error": "We have no test on magnets, and in our tests on 54 other crystals with direct gaps over 1.2 eV, it missed the refractive index measured below the gap by 3% on average."}, "notes": ["Spin–orbit coupling, which is left out, splits a partly filled f shell, and may change the gap and this spectrum markedly.", "The onsets share the error of HSE06's gap. We have no test on such magnets, and in our tests on four magnetic dioxides of actinides HSE06 missed the measured gap by 0.3 eV on average.", "Coordinates of k are in the reciprocal axes of the conventional cell.", "The remaining notes are on the crystal's structure and ground state.", "Few compounds of Pa have been made, so a missing competing phase is likelier than usual.", "A partly filled 5f shell has several states in r²SCAN, and a calculation can end in one that is up to 0.1 eV per atom above the lowest, with another gap and another ranking of the magnetic orders.", "r²SCAN puts the filled 5f levels of protactinium too high and the empty ones too low, so the real gap may be much wider than r²SCAN's, as it was by 1.5 to 2 eV in our tests of three dioxides.", "With spin–orbit coupling a gap in r²SCAN+rVV10 is usually too narrow, so it needn't be nearer the real one than the gap without.", "r²SCAN+rVV10 can choose the wrong magnetic order, or give one to a crystal that really has none."], "caution": "Some of these results are doubtful; see the notes after them.", "values": {"refractive_index_at_long_wavelengths": 1.73, "electronic_permittivity": 2.99, "refractive_index_at_589_nm": 1.76, "birefringence_at_long_wavelengths": 0.004, "birefringence_at_589_nm": 0.003, "abbe_number": 33, "onset_of_direct_absorption_at_1_per_μm_eV": 4.67, "onset_above_band_gap_eV": 1.3, "onset_of_direct_absorption_at_10_per_μm_eV": 5.06, "direct_absorption_at_589_nm_per_μm": 0, "efficiency_of_an_ideal_solar_cell_0.5_μm_thick_by_direct_absorption_percent": 0.3}, "structure": {"cell": {"a": 7.095, "c": 12.917}, "sites": [["Na", "2c", "1/3", "2/3", 0.25], ["In", "2b", 0, 0, 0], ["Pa", "2d", "2/3", "1/3", 0.25], ["Cl", "12i", 0.0132, 0.3746, 0.6325]], "relaxed_in": "r²SCAN+rVV10", "starting_structure": "a calculated one from the Alexandria database"}, "ground_state": {"method": "r²SCAN+rVV10", "program": "dft", "energy_above_hull_meV_per_atom": 18, "magnetic_order": "ferromagnetic", "kind_of_order_is_decided_in_this_method": false}, "notes_on_the_results": {"notes": ["Every transition is moved up by 2.09 eV, which makes the least direct gap 3.41 eV, as in HSE06. The band gap in HSE06 is 3.37 eV, and without phonons nothing is absorbed between the two.", "The transition across r²SCAN+rVV10's least direct gap, at a point near k = (0.33, 0.33, 0.35), is forbidden or nearly so: its Kane energy 2|p|²/m is under 0.01 eV. The first transition at that point whose mean Kane energy is 1 eV or more lies 2.88 eV higher.", "Direct absorption that is under 1 per μm, but can still matter in a thick piece, begins at the least direct gap of 3.41 eV.", "The polarisations' onsets lie close together: their spread, from where one reaches 1 per μm to where all do, is 0.06 eV.", "Up to 10 eV, the mean ε₂, smoothed by 0.1 eV, has peaks of 1.0 at 5.4 eV, 2.7 at 6.6 eV, 3.3 at 7.4 eV and 5.0 at 8.7 eV.", "The shift exceeds the gap that it corrects, so the strength of the absorption near the edge is uncertain. Where that absorption is strong, the index is uncertain too, even at long wavelengths. In a magnet one shift for all transitions is crude, and those within an ion's own shell, which colour many such crystals, are missing. With Pa, spin–orbit coupling could lower the edge by anything from almost nothing to about 1.2 eV, and no value from this spectrum is corrected for that. If p, d or f levels of Pa form a band edge, spin–orbit coupling mixes them, which can brighten a weak or forbidden transition, though not one that parity forbids. r²SCAN+rVV10 misplaces the f levels of Pa, so the transitions from or to them are unreliable.", "The remaining notes are on the crystal's structure and ground state.", "The ground state's moments on protactinium are the spins alone, without the orbital moments that spin–orbit coupling brings. The real moments on protactinium, and their order, may be quite different, or they may vanish.", "The magnetic order is undecided, since the lowest states are too close to rank with confidence. The spins lie 7.1 Å or more apart and hardly couple, so they would be paramagnetic at all but the lowest temperatures."]}, "run_times": {"this_property": ["HSE06 single point with band energies (18 atoms, 18 k-points, bands at 3 k-points, spin-polarised): 2.2 min on 16 vCPUs (AMD EPYC).", "HSE06 single point with band energies (18 atoms, 18 k-points, bands at 3 k-points, spin-polarised): 2.2 min on 32 vCPUs (Intel Xeon).", "PBEsol+U single point, 2 runs (18 atoms, 2×2×2 k-mesh, spin-polarised): 22 to 23 s each on 4 vCPUs (Intel Xeon).", "PBEsol+U search for the lowest filling of the orbitals (18 atoms, 2×2×2 k-mesh, spin-polarised, light settings): 19 s on 4 vCPUs (Intel Xeon).", "r²SCAN+rVV10 single point with independent-particle optics, 2 runs (18 atoms, 75 k-points, spin-polarised): 34 s (1 k-point for the optics, 53 empty bands) and 6.7 min (122 empty bands, k·p interpolation between the k-points) on 16 vCPUs.", "Together these used 3.8 vCPU-hours."]}}